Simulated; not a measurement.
{"formula": "SrBi3", "space_group": "Pm-3m", "property": "surface energy and work function", "of": {"face": "(1 1 1)", "termination": "SrBi3, with SrBi3 at 2.90 Å beneath it as cut"}, "method": {"name": "r²SCAN+rVV10 on a slab", "program": "dft", "known_error": "In our r²SCAN tests, work functions were 0.2 eV too low on average and up to 0.7 (37 faces of 16 crystals), and five elements' mean surface energies within 21% of measurement; compounds' are untested."}, "notes": ["The surface stress is rough: in our test on one face of a metal, it went from 0.8 to 1.9 N/m with the mesh and the thickness.", "The cut breaks 13.8 Bi–Bi (3.55 Å) and 13.8 Sr–Bi (3.55 Å) bonds per nm², for the two new faces together.", "The slab is bare and stoichiometric. A learned potential (PET-OMat) chose its cut and starting positions, from which r²SCAN+rVV10 relaxed it. A reconstruction may have been missed, and no other thickness was tried.", "The values leave out spin–orbit coupling."], "values": {"surface_energy_J_per_m2": 0.55, "work_function_eV": 3.79, "tensile_surface_stress_averaged_over_directions_N_per_m": 1.1, "outer_atoms_move_out_from_slab_middle_A": {"Sr": -0.04, "Bi": -0.04}}, "structure": {"cell": {"a": 5.019}, "sites": [["Sr", "1a", 0, 0, 0], ["Bi", "3c", 0, 0.5, 0.5]], "relaxed_in": "r²SCAN+rVV10", "starting_structure": "a calculated one from the Materials Project", "slab": {"atoms": 20, "thickness_A": 14.5, "surface_cell": {"a": 7.1, "b": 7.1, "gamma": 60.0}}}, "ground_state": {"method": "r²SCAN+rVV10", "program": "dft", "energy_above_hull_meV_per_atom": 35, "magnetic_order": "none"}, "run_times": {"this_property": ["The learned potential PET-OMat, first guess at the structure, which DFT may not use (4 atoms): 12 s on 4 vCPUs (AMD EPYC).", "The learned potential PET-OMat, screening and relaxations of candidate slabs, 3 runs (at most 112 atoms): from 21 s (1 face) to 64 s (9 faces) on 16 vCPUs, summing to 2.2 min.", "r²SCAN+rVV10 relaxation in a fixed cell, 6 runs (cell with vacuum): from 14 s (20 atoms, 36 k-points, 4 steps) to 89 s (32 atoms, 24 k-points, 7 steps) on 16 vCPUs (AMD EPYC), summing to 4.1 min.", "r²SCAN+rVV10 single point, 8 runs: from 9 s (8 atoms, 832 k-points) to 79 s (32 atoms, 48 k-points, cell with vacuum) on 16 vCPUs (AMD EPYC), summing to 5.1 min.", "r²SCAN+rVV10 single point, 3 runs (4 atoms): from 16 s (1,573 k-points) to 37 s (1,672 k-points) on 4 vCPUs (AMD EPYC), summing to 88 s.", "Together these used 3.1 vCPU-hours.", "These runs were for 6 cuts of its faces together."]}}